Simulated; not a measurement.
{"formula": "Sr2Rh3Ir", "space_group": "R-3m", "property": "relaxed structure and formation energy", "method": {"name": "r²SCAN", "program": "dft", "known_error": "On alloys and other crystals with few anions or none in our tests, it missed measured formation enthalpies by 0.05 eV per atom and volumes by 1.5% on average. Its competing phases and elements may have used one too. Put on one zero, their energies agreed within 0.13 meV per atom in nine of ten, but about one magnetic run in fifty ended in another state."}, "notes": ["A learned potential took the relaxation's first steps, and DFT finished it. No distortion of lower symmetry was looked for, except any that an order of spins or orbitals brings, so the crystal may be unstable against one.", "The values with spin–orbit coupling rest on a further run, with no atom moved and the spins started along c. All the others leave it out.", "The hull is built from a list of measured and predicted phases of these elements, in the same method. Most of those were relaxed by a learned potential and then loosely by DFT, which in a few left the potential's cell as it was.", "In our tests the cohesive energies of 22 transition metals missed by 0.4 eV per atom on average, and a compound carries its elements' errors in proportion.", "The states at the Fermi level are averaged over about 0.1 eV.", "The formation energy is relative to fcc Sr (ferromagnetic in r²SCAN, unlike the real metal; the moments lower it by about 8 meV per atom), fcc Rh and fcc Ir.", "Our list of phases has no other structure of this formula, so none was compared.", "The magnetic orders were compared without spin–orbit coupling, which is strong on Ir, and can change which is lowest."], "caution": "Some of these results are doubtful; see the notes after them.", "values": {"formation_energy_eV_per_atom": -0.296, "energy_above_hull_meV_per_atom": 7, "cohesive_energy_eV_per_atom": 4.8, "band_gap_eV": 0.0, "states_at_fermi_level_per_eV_per_atom": 0.78, "unenhanced_sommerfeld_coefficient_mJ_per_K2_per_mol_of_atoms": 1.85, "density_g_per_cm3": 9.86, "volume_Å3_per_atom": 18.99, "magnetic_order": "ferromagnetic", "kind_of_order_is_decided_in_this_method": false, "net_moment_μB_per_formula_unit": 0.86, "formation_energy_with_spin_orbit_eV_per_atom": -0.3, "band_gap_with_spin_orbit_eV": 0.0, "states_at_fermi_level_with_spin_orbit_per_eV_per_atom": 0.86, "dimensions_of_bonding": 3, "is_polar": false, "nearest_neighbours_Å": {"Rh–Ir": 2.7, "Sr–Rh": 3.15}, "neighbours": {"Sr": "9 Rh (3 at 3.15 and 6 at 3.20 Å), 3 Ir at 3.22 Å and 4 Sr (1 at 3.29 and 3 at 3.35 Å)", "Rh": "2 Ir at 2.70 Å, 4 Rh at 2.75 Å and 6 Sr (2 at 3.15 and 4 at 3.20 Å) [icosahedron]", "Ir": "6 Rh at 2.70 Å and 6 Sr at 3.22 Å [icosahedron]"}, "lowest_mixture_of_other_formulas": [{"formula": "SrRh2", "space_group": "Fd-3m", "share_of_atoms": 0.75, "formation_energy_eV_per_atom": -0.278, "structure_is_from": "the Materials Project"}, {"formula": "SrIr2", "space_group": "P4_132", "share_of_atoms": 0.25, "formation_energy_eV_per_atom": -0.379, "structure_is_from": "our own calculations"}], "energy_above_that_mixture_meV_per_atom": 7}, "structure": {"cell": {"a": 5.49, "c": 13.092}, "sites": [["Sr", "6c", 0, 0, 0.3744], ["Rh", "9d", 0.5, 0, 0.5], ["Ir", "3a", 0, 0, 0]], "relaxed_in": "r²SCAN", "before_relaxation": {"source": "a calculated one from the Alexandria database", "space_group": "R-3m", "cell": {"a": 5.535, "c": 13.2}, "sites": [["Sr", "6c", 0, 0, 0.3744], ["Rh", "9d", 0.5, 0, 0.5], ["Ir", "3a", 0, 0, 0]]}}, "notes_on_the_results": {"notes": ["The relaxed crystal is itself among the listed phases, one from Alexandria.", "The magnetic order is undecided, since the lowest states are too close to rank with confidence. DFT often gives a metal weak moments that the real one lacks, so this one's may not be real.", "Spin–orbit coupling takes its largest spin moment from 0.35 to 0.24 μB."]}, "run_times": {"relaxation_and_ground_state": ["The learned potential PET-MAD, first guess at the structure, which DFT may not use (6 atoms): 12 s on 4 vCPUs (Intel Xeon).", "r²SCAN single point, 11 runs: from 9 s (6 atoms, 7×7×7 k-mesh, light settings) to 33 s (6 atoms, 7×7×7 k-mesh, spin-polarised, light settings) on 4 vCPUs (AMD EPYC), summing to 3.2 min.", "r²SCAN single point, 2 runs (12 atoms, 216 k-points, spin-polarised, light settings): 18 to 21 s each on 16 vCPUs (AMD EPYC).", "r²SCAN relaxation (6 atoms, 7×7×7 k-mesh, spin-polarised, 5 steps): 10 s on 16 vCPUs (AMD EPYC).", "r²SCAN single point with band energies (6 atoms, 9×9×9 k-mesh, bands at 189 k-points, spin-polarised): 14 s on 16 vCPUs (AMD EPYC).", "r²SCAN single point with density of states (6 atoms, 243 k-points, 1,944-point k-mesh for the density of states, spin-polarised): 15 s on 16 vCPUs (AMD EPYC).", "r²SCAN+SOC single point with density of states (6 atoms, 243 k-points, 1,944-point k-mesh for the density of states): 82 s on 16 vCPUs (AMD EPYC).", "Together these used 56 vCPU-minutes."]}}